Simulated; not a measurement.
{"material": "amorphous SiO₂/largely crystalline HfO₂ with an oxide layer of Ge, at 3.6×10¹⁴ cations/cm²", "family": "thinner and thicker dipole layers between amorphous silica and largely crystalline hafnia", "design": {"dopant": "Ge", "codopant": null, "share": 50, "cations": 4}, "added_cations_1e14_per_cm2": {"Ge": 3.63}, "method": "Learned potentials made this structure. NEP89 quenched the two films, and PET-MAD relaxed them, and then, with every mass set to 25 u, melted the middle of the stack at 5000 K, held it at 3200 K for 4.5 ps, cooled it to 1400 K in 9 ps and then to 100 K, and relaxed it. r²SCAN at 500 eV (PAW, Γ point, dipole correction) then relaxed it for up to 12 steps, towards 0.12 eV/Å. Atoms tagged 0 stayed where the potentials put them, and those tagged 2 moved as one body. The undoped stacks' and crystalline oxides' values were calculated beforehand in the DFT code, with the same PAW files. A threshold shift is the vacuum step of a blank, which is the same stack with a layer of HfO₂, less this stack's. The blank's layer has as many cations as this one. What HSE06 adds to the blank is taken from a blank with eight. No cell was tested for whether bonds still join the silica to the hafnia.", "check_against_measurements": "At this dose the method failed its check. With La, Al and Y, mean shifts from the blank were 0.165 V off, where predicting no shift gives 0.166, though the three came out in the measured order. From the stack with no layer, which wasn't the check's zero, they were 0.05 V off. The measured values were interpolated or scaled from other doses, and the other elements and quantities are unchecked at this one. No measured shift was compared for Ge.", "limits": "There is no silicon channel, gate metal or fixed charge, and the layer was put at the interface by hand. The potentials have no explicit long-range electrostatics. PET-MAD's energies favour large dipoles more than r²SCAN's do, so it probably exaggerates differences between layers. The slab's free faces can set its gap. The melt's height is fixed by an assumed volume for each oxide, which the added thickness mostly repeats.", "note": "This is one small glass. Its step scatters from glass to glass by 0.6 to 1.2 V, depending on the layer, so only the mean of many is a prediction. A state's shares are as the DFT code divides it among the atoms, and another division would give other shares.", "zero_of_the_shifts": "The blank only adds HfO₂ to HfO₂, which should shift nothing, yet its vacuum step lies 0.21 ± 0.05 V from that of the stack with no layer, for an unknown cause. So the zero of these shifts is unsure by about that much, and those from the blank were mostly more negative than the measured ones.", "threshold_shift_of_all_cells_V": {"mean": 0.013, "standard_error": 0.075, "cells": 125, "mean_from_the_stack_with_no_layer": 0.232}, "r2SCAN": {"vacuum_step_hafnia_less_silica_eV": -1.412, "slab_gap_eV": 3.648, "highest_filled_state_shares": {"Si": 0.0, "O": 0.95, "Hf": 0.05, "Ge": 0.0}, "lowest_empty_state_shares": {"Si": 0.02, "O": 0.58, "Hf": 0.11, "Ge": 0.29}, "threshold_shift_V": 0.4, "largest_force_left_eV_per_angstrom": 0.116, "dopants": {"Ge": {"effective_coordination_number": 3.98, "oxygen_bond_angstrom": 1.757, "share_of_its_oxygens_on_Si": 0.31, "share_of_its_oxygens_on_Hf": 0.46}}, "Si_O_Si_bridges": 42, "oxygens_on_one_Si": 12, "O_O_bonds": 0}, "structure_from_the_learned_potentials": {"cell_angstrom": [10.5, 10.5, 28.0], "elements": "Si O Si Si Si O O O O Si O O Si O O O O O Si O O Si O O Si Si O Si O Si O O O O Si O O Si O Si O O O Si Si O Si Si Si O Si O O O Si O O O O O O O O Si O O O O O Si O O Hf O Hf O O O O O O Hf O O O Hf Hf O Hf O O Hf Hf Hf O O Hf O Hf O O Hf Hf Hf O Hf O O O Hf O O Hf Hf Hf O O O O O O Hf O O Hf O O O O O O O O O O Hf O O Hf Hf O O O O O Ge O Ge Ge O O O Ge O O O", "tags": "000010011100010000011100110110011101101110000110110000111001101111001000221212122212212122222111211121122122221122122121122111222221111112111111111111111111", "positions_angstrom": [[8.664, 9.329, 6.331], [10.185, 8.838, 6.27], [7.684, 6.596, 6.184], [7.259, 2.282, 8.61], [7.919, 8.726, 11.651], [2.057, 10.131, 6.252], [5.978, 1.662, 7.816], [4.127, 7.595, 12.035], [3.089, 8.875, 15.473], [2.689, 2.323, 9.22], [9.453, 3.037, 5.337], [3.985, 9.291, 7.727], [4.941, 5.082, 6.357], [0.226, 10.192, 10.203], [10.035, 4.465, 7.586], [1.264, 8.725, 8.316], [8.048, 9.364, 7.851], [1.68, 3.224, 8.384], [7.469, 8.053, 8.651], [0.675, 2.879, 13.741], [3.57, 7.288, 9.51], [1.128, 1.318, 13.985], [6.226, 5.941, 5.841], [8.746, 0.332, 5.721], [5.147, 4.343, 9.314], [3.779, 6.454, 10.908], [8.416, 2.32, 7.495], [8.12, 1.269, 11.397], [4.034, 3.163, 9.546], [5.539, 1.998, 6.271], [4.389, 0.881, 6.0], [10.408, 5.93, 12.507], [0.514, 7.525, 10.51], [7.74, 1.443, 9.858], [3.386, 0.126, 7.042], [1.806, 1.864, 10.496], [0.386, 4.964, 10.011], [2.026, 5.938, 6.205], [6.889, 7.706, 12.339], [3.858, 9.178, 11.605], [6.647, 3.699, 9.21], [6.88, 1.986, 5.348], [7.811, 8.13, 5.583], [4.512, 8.522, 9.029], [0.859, 4.606, 8.5], [9.713, 1.557, 11.535], [0.667, 0.928, 11.163], [1.22, 8.806, 6.694], [0.789, 6.067, 11.132], [4.925, 5.344, 10.601], [9.922, 4.499, 5.958], [8.8, 5.603, 5.562], [1.813, 5.718, 7.806], [5.887, 7.891, 8.51], [7.41, 0.355, 16.382], [2.376, 5.802, 11.386], [4.0, 10.151, 12.86], [4.932, 5.23, 7.961], [3.539, 5.602, 5.739], [2.415, 9.256, 10.849], [2.366, 1.193, 15.037], [0.9, 5.006, 5.441], [4.85, 9.466, 10.326], [1.138, 8.883, 9.915], [8.076, 8.19, 10.135], [9.277, 8.784, 12.557], [4.967, 3.49, 6.047], [1.839, 7.519, 5.952], [1.372, 0.574, 12.583], [8.409, 1.913, 5.924], [7.998, 6.759, 7.799], [3.024, 1.074, 8.285], [6.241, 5.213, 21.137], [7.353, 3.464, 20.846], [4.876, 6.887, 18.488], [10.074, 10.461, 20.649], [8.463, 3.649, 14.697], [7.683, 1.714, 22.66], [0.163, 5.32, 15.181], [4.874, 1.711, 22.612], [10.073, 3.456, 20.645], [3.577, 10.461, 22.235], [8.43, 7.08, 14.578], [2.105, 10.46, 20.843], [7.354, 10.466, 20.847], [2.112, 8.849, 17.193], [0.989, 1.71, 21.126], [5.916, 7.059, 16.749], [0.991, 8.711, 21.128], [2.433, 8.712, 22.658], [2.432, 1.713, 22.652], [8.829, 3.461, 22.233], [0.991, 5.21, 21.127], [1.899, 4.925, 17.09], [8.307, 0.841, 17.617], [3.666, 8.542, 18.432], [6.242, 8.715, 21.135], [7.399, 2.342, 12.381], [10.358, 6.956, 18.577], [0.521, 3.205, 16.49], [4.825, 10.464, 20.652], [6.419, 7.206, 14.168], [9.466, 9.37, 14.417], [8.828, 10.463, 22.235], [7.685, 5.212, 22.663], [1.716, 1.624, 17.17], [10.127, 1.712, 22.605], [4.875, 5.212, 22.611], [2.103, 6.961, 20.844], [6.239, 1.714, 21.136], [0.614, 10.267, 16.934], [10.278, 0.616, 14.565], [3.577, 6.96, 22.236], [3.575, 3.461, 22.235], [9.891, 10.437, 18.57], [10.072, 6.96, 20.645], [4.875, 8.71, 22.608], [3.11, 4.535, 15.47], [2.432, 5.211, 22.657], [5.474, 2.79, 14.296], [8.104, 9.351, 16.019], [8.831, 6.961, 22.236], [7.685, 8.717, 22.662], [0.755, 1.464, 18.921], [4.768, 3.619, 18.499], [5.484, 5.504, 14.245], [4.824, 6.961, 20.652], [10.127, 5.209, 22.602], [4.824, 3.461, 20.653], [2.104, 3.463, 20.84], [10.127, 8.706, 22.604], [5.961, 5.225, 19.067], [0.888, 8.768, 19.002], [3.549, 5.489, 18.106], [3.238, 0.316, 17.472], [4.251, 10.209, 14.826], [0.827, 5.227, 18.905], [7.353, 6.964, 20.852], [4.886, 10.364, 18.518], [7.611, 7.886, 17.403], [7.558, 1.039, 14.918], [8.827, 6.399, 17.472], [2.866, 3.11, 17.856], [5.718, 8.953, 14.576], [1.348, 6.974, 17.086], [7.201, 2.554, 14.087], [5.546, 1.738, 18.946], [4.805, 4.227, 15.21], [10.203, 3.631, 14.976], [6.194, 8.688, 18.892], [5.568, 3.797, 16.717], [0.388, 8.062, 14.629], [10.094, 6.583, 14.106], [7.518, 10.307, 11.76], [5.819, 0.119, 16.663], [8.911, 8.675, 18.701]]}, "structure_after_r2SCAN": {"cell_angstrom": [10.5, 10.5, 28.0], "elements": "Si O Si Si Si O O O O Si O O Si O O O O O Si O O Si O O Si Si O Si O Si O O O O Si O O Si O Si O O O Si Si O Si Si Si O Si O O O Si O O O O O O O O Si O O O O O Si O O Hf O Hf O O O O O O Hf O O O Hf Hf O Hf O O Hf Hf Hf O O Hf O Hf O O Hf Hf Hf O Hf O O O Hf O O Hf Hf Hf O O O O O O Hf O O Hf O O O O O O O O O O Hf O O Hf Hf O O O O O Ge O Ge Ge O O O Ge O O O", "tags": "000010011100010000011100110110011101101110000110110000111001101111001000221212122212212122222111211121122122221122122121122111222221111112111111111111111111", "positions_angstrom": [[8.664, 9.329, 6.331], [10.185, 8.838, 6.27], [7.684, 6.596, 6.184], [7.259, 2.282, 8.61], [7.968, 8.616, 11.658], [2.057, 10.131, 6.252], [5.978, 1.662, 7.816], [4.167, 7.517, 12.016], [3.115, 8.514, 15.348], [2.695, 2.324, 9.216], [9.453, 3.037, 5.337], [3.985, 9.291, 7.727], [4.941, 5.082, 6.357], [0.252, 10.124, 10.198], [10.035, 4.465, 7.586], [1.264, 8.725, 8.316], [8.048, 9.364, 7.851], [1.68, 3.224, 8.384], [7.469, 8.053, 8.651], [0.745, 2.615, 13.763], [3.583, 7.267, 9.488], [1.232, 1.066, 13.962], [6.226, 5.941, 5.841], [8.746, 0.332, 5.721], [5.161, 4.331, 9.301], [3.798, 6.411, 10.873], [8.416, 2.32, 7.495], [8.18, 1.183, 11.367], [4.043, 3.161, 9.534], [5.539, 1.998, 6.271], [4.389, 0.881, 6.0], [10.455, 5.747, 12.487], [0.534, 7.447, 10.508], [7.725, 1.419, 9.854], [3.386, 0.126, 7.042], [1.844, 1.828, 10.499], [0.372, 4.903, 10.007], [2.026, 5.938, 6.205], [6.951, 7.596, 12.365], [3.88, 9.102, 11.624], [6.662, 3.698, 9.203], [6.88, 1.986, 5.348], [7.811, 8.13, 5.583], [4.512, 8.522, 9.029], [0.859, 4.606, 8.5], [9.766, 1.513, 11.486], [0.71, 0.865, 11.134], [1.22, 8.806, 6.694], [0.814, 5.984, 11.124], [4.966, 5.325, 10.587], [9.922, 4.499, 5.958], [8.8, 5.603, 5.562], [1.813, 5.718, 7.806], [5.887, 7.891, 8.51], [7.575, -0.018, 16.347], [2.406, 5.732, 11.338], [4.066, 10.014, 12.917], [4.932, 5.23, 7.961], [3.539, 5.602, 5.739], [2.434, 9.166, 10.868], [2.473, 0.892, 15.002], [0.9, 5.006, 5.441], [4.846, 9.445, 10.339], [1.159, 8.811, 9.923], [8.091, 8.122, 10.126], [9.337, 8.618, 12.55], [4.967, 3.49, 6.047], [1.839, 7.519, 5.952], [1.424, 0.41, 12.519], [8.409, 1.913, 5.924], [7.998, 6.759, 7.799], [3.024, 1.074, 8.285], [6.428, 4.744, 21.078], [7.54, 2.994, 20.788], [5.08, 6.423, 18.424], [10.261, 9.992, 20.59], [8.528, 3.283, 14.838], [7.871, 1.245, 22.602], [0.234, 4.968, 15.176], [5.062, 1.242, 22.554], [10.26, 2.987, 20.586], [3.764, 9.991, 22.177], [8.497, 6.755, 14.563], [2.292, 9.991, 20.785], [7.542, 9.996, 20.789], [2.264, 8.4, 17.113], [1.176, 1.241, 21.067], [6.095, 6.621, 16.668], [1.178, 8.241, 21.07], [2.62, 8.242, 22.6], [2.619, 1.244, 22.593], [9.016, 2.992, 22.175], [1.178, 4.74, 21.068], [2.079, 4.497, 17.074], [8.509, 0.44, 17.567], [3.853, 8.083, 18.312], [6.429, 8.246, 21.076], [7.49, 2.212, 12.412], [10.521, 6.502, 18.521], [0.668, 2.81, 16.499], [5.012, 9.994, 20.594], [6.478, 6.894, 14.138], [9.628, 9.076, 14.405], [9.015, 9.994, 22.177], [7.873, 4.743, 22.604], [1.887, 1.205, 17.125], [10.314, 1.242, 22.547], [5.062, 4.743, 22.553], [2.29, 6.491, 20.786], [6.426, 1.245, 21.078], [0.773, 9.828, 16.875], [10.422, 0.327, 14.579], [3.765, 6.491, 22.178], [3.762, 2.991, 22.177], [10.076, 9.989, 18.521], [10.259, 6.49, 20.586], [5.062, 8.241, 22.55], [3.242, 4.17, 15.426], [2.619, 4.741, 22.599], [5.547, 2.381, 14.306], [8.242, 8.983, 15.951], [9.018, 6.492, 22.178], [7.872, 8.248, 22.604], [0.954, 0.996, 18.878], [4.965, 3.164, 18.439], [5.613, 5.135, 14.16], [5.011, 6.492, 20.594], [10.314, 4.74, 22.543], [5.011, 2.992, 20.595], [2.291, 2.993, 20.782], [10.314, 8.237, 22.546], [6.158, 4.77, 19.006], [1.059, 8.318, 18.942], [3.733, 5.04, 18.084], [3.44, -0.125, 17.322], [4.314, 9.902, 14.884], [0.999, 4.785, 18.865], [7.54, 6.495, 20.794], [5.052, 9.896, 18.459], [7.8, 7.455, 17.289], [7.683, 0.677, 14.883], [8.999, 5.96, 17.403], [3.058, 2.659, 17.804], [5.732, 8.596, 14.625], [1.51, 6.525, 17.036], [7.287, 2.226, 14.124], [5.72, 1.274, 18.891], [4.929, 3.872, 15.149], [10.272, 3.282, 15.04], [6.384, 8.222, 18.818], [5.712, 3.438, 16.651], [0.483, 7.708, 14.637], [10.158, 6.245, 14.133], [7.619, 10.208, 11.738], [6.0, -0.264, 16.653], [9.086, 8.232, 18.604]]}, "run_times": ["melt and quench of 2 cells with the learned potential PET-MAD, 64 runs (156 atoms): 2,518 to 5,607 s each on 4 vCPUs (AMD EPYC, Intel Xeon).", "r²SCAN relaxation, 128 runs (156 atoms): 89 to 1,239 s each on 16 vCPUs (AMD EPYC, Intel Xeon).", "HSE06 single point, 3 runs (156 atoms): 444 to 1,556 s each on 16 vCPUs (AMD EPYC, Intel Xeon)."]}